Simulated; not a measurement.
{"material": "amorphous As₂₉Sb₂₀Te₅₁", "nominal_atomic_percent": {"As": 29.0, "Sb": 20.0, "Te": 51.0}, "how_its_cells_were_made": "A learned potential (a NEP) cooled 6 melts of about 100 atoms (starting temperature 1200 K) at 0.7 K/ps, under 0.3 GPa, and another, PET-MAD, annealed them. VASP, in r²SCAN+rVV10 without spin, then relaxed each glass's atoms and volume at 0 K. The melts were cooled under a load, which was chosen to bring six trial glasses near their measured densities. So fast a quench leaves more disorder than a real glass has, and the composition may really crystallise or unmix.", "cell": "Number 1 of 6. One cell's values scatter about the glass's.", "atoms_in_the_cell": {"As": 28, "Sb": 20, "Te": 50}, "structure": {"method": "A learned potential's quench, last relaxed in r²SCAN+rVV10 by our DFT code.", "cubic_cell_side_angstrom": 14.736, "positions_angstrom": {"As": [[9.12, 6.34, 2.92], [10.7, 7.6, 1.32], [3.63, 2.06, 9.48], [14.0, 14.21, 2.13], [0.43, 3.13, 0.87], [13.86, 13.4, 6.94], [13.87, 5.06, 14.64], [8.83, 14.29, 7.74], [11.22, 14.74, 10.81], [6.6, 7.02, 8.95], [14.4, 7.06, 9.22], [13.62, 12.78, 13.26], [8.47, 5.38, 6.44], [14.12, 0.15, 14.42], [12.3, 6.62, 10.56], [13.49, 13.62, 10.9], [6.46, 12.73, 13.09], [8.78, 8.06, 14.4], [4.56, 4.85, 7.27], [11.69, 0.83, 14.59], [6.66, 13.3, 7.04], [8.75, 5.76, 8.91], [8.17, 10.23, 0.67], [8.59, 0.95, 13.57], [4.9, 10.22, 8.7], [5.75, 10.14, 5.65], [7.87, 11.27, 6.25], [10.42, 14.04, 13.07]], "Sb": [[4.24, 2.45, 2.91], [4.35, 14.41, 13.24], [10.09, 14.51, 5.33], [4.45, 7.21, 3.17], [11.07, 4.36, 2.96], [2.9, 13.75, 7.47], [2.95, 3.58, 5.56], [4.67, 11.46, 1.88], [11.77, 4.12, 9.52], [7.31, 4.6, 1.12], [8.05, 1.93, 4.84], [0.08, 4.77, 12.08], [12.04, 11.01, 0.47], [0.27, 7.49, 0.63], [14.09, 10.08, 4.28], [1.26, 11.51, 13.2], [3.71, 4.8, 13.85], [0.46, 2.19, 6.31], [2.01, 10.06, 5.54], [12.16, 6.48, 6.12]], "Te": [[12.78, 8.56, 13.94], [7.13, 0.77, 11.42], [2.89, 13.5, 0.82], [5.51, 12.74, 9.36], [7.46, 9.5, 8.97], [7.48, 13.91, 0.48], [3.16, 4.63, 9.47], [9.04, 2.23, 2.19], [1.17, 1.08, 8.92], [2.61, 13.17, 11.37], [10.58, 3.84, 5.99], [1.12, 14.3, 5.19], [12.67, 11.25, 10.15], [3.76, 7.32, 6.57], [10.48, 7.73, 8.99], [5.49, 2.6, 0.22], [13.62, 8.81, 7.43], [1.99, 2.77, 12.57], [3.99, 12.12, 4.96], [6.61, 9.14, 3.39], [13.91, 2.45, 3.01], [6.0, 7.18, 11.53], [14.07, 4.72, 7.86], [10.45, 9.9, 2.64], [12.39, 0.71, 7.44], [8.39, 4.71, 12.7], [2.27, 4.89, 1.64], [6.29, 3.52, 11.41], [1.51, 6.38, 5.18], [8.41, 12.54, 4.0], [9.46, 7.57, 5.25], [5.83, 0.32, 3.92], [14.62, 11.45, 1.81], [5.99, 4.5, 3.85], [9.73, 12.74, 9.71], [11.38, 13.98, 2.0], [12.83, 2.61, 11.64], [12.28, 11.99, 5.33], [4.74, 1.66, 7.1], [11.33, 4.65, 14.65], [1.85, 7.16, 13.04], [1.63, 11.23, 8.11], [2.71, 9.41, 2.2], [8.67, 1.95, 8.46], [0.17, 9.83, 11.15], [5.5, 6.96, 0.5], [3.84, 8.83, 10.73], [13.26, 6.4, 3.55], [5.62, 10.41, 14.06], [9.6, 10.27, 13.19]]}}, "density": {"method": "The volume that VASP's r²SCAN+rVV10 gave after the learned potential's quench.", "known_error": "It was about 4% under the measured density in 32 chalcogenide glasses and films.", "g_per_cm3": 5.66}, "thermal_conductivity": {"method": "Calculated by the harmonic theory of Allen and Feldman, in r²SCAN+rVV10 without spin, by our plane-wave PAW DFT code. That relaxed the cell's atoms again at its volume, to 0.003 eV/Å, and found its force constants by perturbation theory, at 300 eV and Γ. They were interpolated to 4×4×4 wavevectors. The long-ranged forces of the Born charges are left out in this cell, where the filled and empty levels at that k-point, which may be a defect's, lie within 0.5 eV, and the levels there are smeared by 0.05 eV. A mode's diffusivity sums its couplings to the others by the heat flux, and we gave that sum's delta function a Gaussian's standard deviation of 0.3 meV, which is four spacings of the lower half of the modes. The modes have Bose–Einstein statistics, and the structure is frozen at every temperature. Anharmonicity, the long free paths of sound waves, any electrons' heat and a film's interfaces are left out.", "known_error": "It usually reads low, and it failed its check on changes. For about 35 chalcogenide glasses and films at room temperature, it gave a median of about 0.75 of the measured value, and 0.6 to 1.15 for eight in ten. Most bulk selenides read about 0.7, as did Ge₂Sb₂Te₅, the best-measured film, while one laboratory's films and two Te-rich glasses mostly read high. It followed the changes among bulk Ge–Ga–Se glasses, but among like tellurides it did worse than assuming none. Other temperatures are unchecked, and many such glasses soften or crystallise below 600 K.", "at_300_k_w_per_m_k": 0.146, "along_x_y_and_z_at_300_k_w_per_m_k": [0.161, 0.147, 0.13], "by_temperature_w_per_m_k": {"100 K": 0.138, "150 K": 0.143, "200 K": 0.145, "250 K": 0.145, "300 K": 0.146, "400 K": 0.147, "500 K": 0.147, "600 K": 0.147}}, "run_times": ["r²SCAN+rVV10 relaxation, perturbation theory and Allen–Feldman sums in our DFT code (98 atoms): 711 s on 16 vCPUs (AMD EPYC)."]}